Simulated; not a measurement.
{"formula": "C3H5CdCl3N2", "space_group": "C2/c", "property": "effective masses", "method": {"name": "r²SCAN+rVV10 without spin–orbit coupling or phonons, as the bare bands' conductivity masses, averaged over each edge's carriers at 300 K", "program": "The DFT code and BoltzTraP2 26.3.1"}, "notes": ["A carrier's mass is the harmonic mean over directions.", "The distance to the next band is the least at one k-point, among the states within 0.1 eV of the edge.", "A density-of-states mass gives the effective density of states at 300 K, and can lie under the conductivity mass where a band isn't parabolic.", "Values are capped at 50 mₑ. A heavier mass is only rough, and the interpolation's noise can make it far too light.", "Coordinates of k are in the reciprocal axes of the conventional cell.", "The remaining notes are on the crystal's structure and ground state.", "The gap in r²SCAN+rVV10 is typically 20 to 30% too narrow, by our tests."], "caution": "Some of these results are doubtful; see the notes after them.", "structure": {"cell": {"a": 22.792, "b": 3.833, "c": 20.688, "beta": 121.9}, "sites": [["Cd", "8f", 0.2072, 0.0439, 0.2994], ["C", "8f", 0.0145, 0.3982, 0.427], ["C", "8f", 0.0815, 0.3059, 0.4832], ["C", "8f", 0.1236, 0.5697, 0.9583], ["N", "8f", 0.0174, 0.4313, 0.8724], ["N", "8f", 0.0832, 0.4125, 0.8915], ["H", "8f", 0.0214, 0.3187, 0.6776], ["H", "8f", 0.035, 0.3549, 0.0791], ["H", "8f", 0.0987, 0.167, 0.5356], ["H", "8f", 0.0946, 0.2927, 0.8546], ["H", "8f", 0.1786, 0.4165, 0.4833], ["Cl", "8f", 0.0829, 0.0311, 0.2667], ["Cl", "8f", 0.1724, 0.4599, 0.6913], ["Cl", "8f", 0.244, 0.4553, 0.8984]], "relaxed_in": "r²SCAN+rVV10", "starting_structure": "a measured one from the Crystallography Open Database"}, "values": {"electron_mass_mₑ": 5.5, "electron_masses_by_direction_mₑ": {"along b": 2.2, "at 18° from c": 15, "at 18° from the normal to the bc plane": 35}, "electron_density_of_states_mass_mₑ": 4.5, "effective_density_of_conduction_states_at_300_K_per_cm3": 2.4e+20, "conduction_bottom_at": "zone-boundary point k = (1, 0, 0)", "distance_to_the_next_conduction_band_eV": 0.0, "hole_mass_mₑ": 2.3, "hole_masses_by_direction_mₑ": {"along a": 0.9, "along b": 4.8, "normal to the ab plane": "over 50"}, "hole_density_of_states_mass_mₑ": 5.3, "effective_density_of_valence_states_at_300_K_per_cm3": 3.1e+20, "valence_top_at": "near k = (1, 0.18, 0)", "distance_to_the_next_valence_band_eV": 0.0}, "ground_state": {"method": "r²SCAN+rVV10", "program": "dft", "energy_above_hull_meV_per_atom": 194, "magnetic_order": "none"}, "notes_on_the_results": {"notes": ["Holes, whose edge lies at a point near k = (1, 0.18, 0): 0.90 mₑ along a, 4.78 along b and 78 normal to the ab plane, with a harmonic mean of 2.25. Their density-of-states mass, with all bands and valleys, is 5.31 mₑ. At the edge's own wavevector, the next band lies 0.02 eV lower. Among the states within 0.1 eV of the edge, that vertical distance falls to zero."], "on_the_method": {"known_error": "We have no test on bands as narrow as its electrons', whose masses depend strongly on the functional, and whose real carriers often hop as small polarons, while in our tests the holes' masses of nine semiconductors were 13% off HSE06's."}}, "run_times": {"this_property": ["r²SCAN+rVV10 single point with band energies, 6 runs (56 atoms, 12 k-points): from 9 s (bands at 1 k-point) to 82 s (bands at 320 k-points) on 16 vCPUs (AMD EPYC), summing to 5.0 min.", "BoltzTraP2, band interpolation and Boltzmann transport (56 atoms, 18 bands, 464 irreducible k-points): 6 s on 4 vCPUs (AMD EPYC).", "Together these used 81 vCPU-minutes."]}}